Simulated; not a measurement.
{"material": "amorphous SiO₂/largely crystalline HfO₂ with an oxide layer of 75% Sn and 25% W", "family": "dipole layers between amorphous silica and largely crystalline hafnia", "design": {"dopant": "Sn", "codopant": "W", "share": 25}, "added_cations_1e14_per_cm2": {"Sn": 5.44, "W": 1.81}, "method": "Learned potentials made this structure. NEP89 quenched the two films, and PET-MAD relaxed them, and then, with every mass set to 25 u, melted the middle of the stack at 5000 K, held it at 3200 K for 4.5 ps, cooled it to 1400 K in 9 ps and then to 100 K, and relaxed it. r²SCAN at 500 eV (PAW, Γ point, dipole correction) then relaxed it for up to 12 steps, towards 0.12 eV/Å. Atoms tagged 0 stayed where the potentials put them, and those tagged 2 moved as one body. The undoped stacks' and crystalline oxides' values were calculated beforehand in the DFT code, with the same PAW files. A threshold shift is the vacuum step of a blank, which is the same stack with a layer of HfO₂, less this stack's.", "check_against_measurements": "This method missed its check: for six elements, differences between mean shifts were 0.32 V off, where 0.25 was allowed and predicting no change gives 0.44. That supports a large change's direction, and not its size. The other quantities are unchecked. No measured shift was compared for Sn. No measured shift was compared for W.", "limits": "There is no silicon channel, gate metal or fixed charge, and the layer was put at the interface by hand. The potentials have no explicit long-range electrostatics. PET-MAD's energies favour large dipoles more than r²SCAN's do, so it probably exaggerates differences between layers. The slab's free faces can set its gap. The melt's height is fixed by an assumed volume for each oxide, which the added thickness mostly repeats.", "note": "This is one small glass. Its step scatters from glass to glass by 0.6 to 1.2 V, depending on the layer, so only the mean of many is a prediction. A state's shares are as the DFT code divides it among the atoms, and another division would give other shares.", "zero_of_the_shifts": "The blank only adds HfO₂ to HfO₂, which should shift nothing, yet its vacuum step lies 0.26 ± 0.05 V from that of the stack with no layer, for an unknown cause. So the zero of these shifts is unsure by about that much, and those from the blank were mostly more negative than the measured ones. This layer's mean shift is negative from the blank and positive from the stack with no layer, so the calculation doesn't show which way it moves a threshold.", "threshold_shift_of_all_cells_V": {"mean": -0.111, "standard_error": 0.076, "cells": 116, "mean_from_the_stack_with_no_layer": 0.153}, "r2SCAN": {"vacuum_step_hafnia_less_silica_eV": -1.672, "slab_gap_eV": 3.298, "highest_filled_state_shares": {"O": 0.97, "Si": 0.0, "Hf": 0.01, "Sn": 0.02, "W": 0.0}, "lowest_empty_state_shares": {"O": 0.54, "Si": 0.01, "Hf": 0.06, "Sn": 0.29, "W": 0.09}, "threshold_shift_V": -0.223, "largest_force_left_eV_per_angstrom": 0.07, "dopants": {"Sn": {"effective_coordination_number": 5.25, "oxygen_bond_angstrom": 2.049, "share_of_its_oxygens_on_Si": 0.28, "share_of_its_oxygens_on_Hf": 0.52}, "W": {"effective_coordination_number": 4.39, "oxygen_bond_angstrom": 1.817, "share_of_its_oxygens_on_Si": 0.33, "share_of_its_oxygens_on_Hf": 0.11}}, "Si_O_Si_bridges": 40, "oxygens_on_one_Si": 16, "O_O_bonds": 0}, "structure_from_the_learned_potentials": {"cell_angstrom": [10.5, 10.5, 30.0], "elements": "O O O O Si Si O Si Si Si Si O O Si O O O O Si O O O Si O O O Si Si O Si Si Si Si O O O O Si O O O Si O Si O O O O Si O O O O O O Si Si O Si O O O O O Si O O O O Si O O Hf O O O O O O O O O O O O O O Hf O Hf O Hf O O Hf O O O O O Hf Hf O Hf O O O O O Hf O Hf Hf Hf O Hf O Hf O Hf O O O O O O Hf Hf Hf O Hf O O O Hf Hf Hf O O O O Hf Hf O O O Sn O W O Sn O O O Sn O O W O Sn O O Sn O O O O Sn O O", "tags": "11100110101111110100100100100100010101110111101110000011010011101010010111211112112221122211221212112121222222211222121212121112221211212112111211111111111111111111111111", "positions_angstrom": [[8.415, 3.285, 12.728], [5.928, 4.115, 12.303], [5.305, 9.667, 15.421], [1.158, 9.436, 7.409], [10.282, 9.322, 8.216], [5.277, 5.578, 12.604], [2.539, 0.382, 10.545], [3.871, 9.848, 6.724], [0.97, 0.198, 17.307], [7.702, 5.45, 6.675], [3.85, 0.204, 9.626], [3.543, 7.155, 10.324], [1.796, 3.271, 10.737], [5.203, 2.262, 15.613], [3.469, 9.713, 13.556], [3.34, 4.953, 16.044], [6.388, 6.367, 6.476], [9.733, 9.816, 12.356], [8.786, 3.986, 9.068], [4.925, 8.612, 6.554], [10.238, 4.446, 9.54], [4.45, 1.598, 9.045], [5.206, 7.167, 7.237], [9.825, 1.246, 10.565], [5.641, 7.363, 8.802], [8.546, 9.056, 5.636], [2.246, 8.675, 13.745], [4.771, 2.083, 7.532], [7.656, 3.997, 5.941], [1.263, 4.615, 10.035], [1.164, 9.407, 5.798], [3.706, 4.853, 8.132], [9.131, 0.048, 6.039], [4.78, 4.999, 9.37], [3.899, 6.18, 7.196], [7.79, 3.666, 10.301], [9.299, 10.493, 7.668], [7.119, 3.192, 11.681], [6.025, 10.061, 12.913], [3.634, 5.688, 12.461], [9.624, 7.906, 7.755], [9.308, 10.22, 10.853], [8.608, 4.405, 15.367], [6.34, 0.098, 11.417], [5.085, 10.125, 10.505], [0.422, 7.996, 5.39], [2.02, 7.98, 12.291], [5.847, 6.497, 11.375], [5.001, 6.512, 9.993], [3.931, 3.467, 7.3], [6.352, 2.299, 7.4], [4.395, 0.877, 6.489], [0.125, 0.099, 5.332], [2.744, 9.601, 5.539], [1.347, 5.839, 11.075], [10.362, 0.063, 13.659], [9.46, 7.758, 6.12], [7.705, 10.018, 10.735], [7.792, 2.586, 6.746], [8.871, 6.288, 5.899], [5.56, 6.102, 14.14], [6.539, 1.708, 11.517], [0.338, 5.165, 13.588], [8.246, 1.367, 5.756], [4.876, 10.334, 14.042], [8.867, 2.793, 7.957], [0.712, 1.372, 13.142], [2.251, 5.004, 8.831], [7.91, 5.144, 8.281], [2.629, 6.677, 11.577], [3.472, 9.816, 8.312], [10.21, 9.322, 9.823], [2.325, 3.301, 17.146], [4.15, 10.059, 18.674], [1.57, 9.407, 24.665], [10.017, 9.923, 16.992], [8.496, 4.245, 19.076], [7.146, 9.725, 17.382], [8.185, 6.071, 13.108], [6.812, 5.908, 24.668], [5.843, 9.266, 20.908], [0.838, 4.15, 15.968], [1.884, 7.656, 22.848], [9.628, 9.412, 24.616], [9.624, 5.916, 24.623], [1.053, 0.492, 18.949], [2.006, 9.469, 17.216], [5.665, 0.659, 24.237], [4.415, 4.166, 22.655], [8.257, 5.912, 23.146], [6.102, 7.858, 18.822], [4.723, 7.552, 20.522], [4.415, 0.659, 22.65], [7.14, 4.161, 22.852], [7.581, 2.375, 19.18], [7.139, 0.66, 22.852], [3.292, 5.881, 20.985], [4.371, 5.919, 24.613], [5.92, 3.39, 19.408], [8.463, 2.469, 20.982], [5.669, 4.16, 24.24], [4.624, 0.468, 20.537], [7.139, 7.661, 22.855], [4.444, 4.133, 20.416], [1.888, 0.659, 22.848], [9.667, 0.66, 22.662], [9.626, 2.41, 24.617], [6.814, 9.411, 24.668], [1.885, 4.163, 22.842], [3.003, 9.408, 23.132], [4.372, 9.411, 24.605], [10.174, 0.674, 20.589], [2.158, 9.24, 19.29], [0.422, 0.658, 24.243], [9.666, 4.163, 22.663], [5.664, 7.66, 24.241], [3.292, 9.425, 21.007], [0.423, 4.159, 24.244], [8.606, 9.386, 21.095], [0.42, 7.657, 24.246], [3.313, 7.509, 19.06], [1.569, 5.905, 24.666], [0.668, 9.408, 20.869], [1.569, 2.412, 24.659], [8.739, 8.048, 18.94], [3.691, 2.286, 20.906], [8.284, 0.655, 16.441], [3.005, 5.91, 23.135], [8.255, 9.41, 23.144], [4.372, 2.411, 24.604], [10.005, 4.091, 20.557], [6.813, 2.41, 24.664], [6.308, 0.844, 19.584], [0.613, 4.112, 18.608], [8.257, 2.41, 23.143], [9.913, 7.715, 20.625], [3.004, 2.412, 23.13], [3.181, 4.314, 18.794], [0.532, 2.45, 20.812], [9.667, 7.657, 22.662], [8.483, 6.12, 20.879], [1.936, 5.935, 19.148], [7.353, 9.534, 19.506], [4.414, 7.659, 22.652], [4.75, 1.446, 14.27], [5.535, 3.806, 15.228], [9.632, 4.238, 17.163], [9.176, 0.495, 14.678], [9.081, 4.747, 13.681], [4.724, 7.251, 16.461], [10.116, 7.777, 17.245], [8.913, 6.1, 17.538], [10.16, 7.197, 15.363], [6.233, 5.326, 17.271], [1.151, 1.544, 11.253], [1.35, 6.388, 17.251], [2.586, 7.416, 14.702], [5.083, 5.553, 15.89], [5.788, 5.836, 20.3], [5.194, 9.03, 17.248], [8.764, 0.571, 19.118], [0.562, 5.862, 20.647], [7.379, 6.066, 18.994], [1.246, 1.633, 16.671], [0.718, 7.8, 19.016], [6.552, 1.605, 16.207], [8.814, 2.393, 17.358], [1.314, 6.04, 15.268], [3.968, 2.328, 16.67], [0.959, 9.523, 14.255]]}, "structure_after_r2SCAN": {"cell_angstrom": [10.5, 10.5, 30.0], "elements": "O O O O Si Si O Si Si Si Si O O Si O O O O Si O O O Si O O O Si Si O Si Si Si Si O O O O Si O O O Si O Si O O O O Si O O O O O O Si Si O Si O O O O O Si O O O O Si O O Hf O O O O O O O O O O O O O O Hf O Hf O Hf O O Hf O O O O O Hf Hf O Hf O O O O O Hf O Hf Hf Hf O Hf O Hf O Hf O O O O O O Hf Hf Hf O Hf O O O Hf Hf Hf O O O O Hf Hf O O O Sn O W O Sn O O O Sn O O W O Sn O O Sn O O O O Sn O O", "tags": "11100110101111110100100100100100010101110111101110000011010011101010010111211112112221122211221212112121222222211222121212121112221211212112111211111111111111111111111111", "positions_angstrom": [[8.566, 3.21, 12.719], [6.024, 3.944, 12.285], [5.796, 9.223, 15.426], [1.158, 9.436, 7.409], [10.282, 9.322, 8.216], [5.379, 5.398, 12.592], [2.703, 0.322, 10.644], [3.871, 9.848, 6.724], [1.418, -0.233, 17.329], [7.702, 5.45, 6.675], [3.947, 0.169, 9.626], [3.626, 7.088, 10.395], [1.791, 3.206, 10.706], [5.65, 1.891, 15.824], [3.731, 9.448, 13.809], [3.736, 4.546, 16.1], [6.388, 6.367, 6.476], [9.971, 9.655, 12.4], [8.786, 3.986, 9.068], [4.925, 8.612, 6.554], [10.238, 4.455, 9.556], [4.45, 1.598, 9.045], [5.206, 7.167, 7.237], [9.939, 1.167, 10.7], [5.641, 7.363, 8.802], [8.546, 9.056, 5.636], [2.485, 8.43, 13.901], [4.771, 2.083, 7.532], [7.656, 3.997, 5.941], [1.276, 4.577, 10.036], [1.164, 9.407, 5.798], [3.706, 4.853, 8.132], [9.131, 0.048, 6.039], [4.809, 4.971, 9.345], [3.899, 6.18, 7.196], [7.829, 3.589, 10.301], [9.299, 10.493, 7.668], [7.252, 3.062, 11.701], [6.171, 9.796, 12.855], [3.737, 5.516, 12.472], [9.624, 7.906, 7.755], [9.464, 10.116, 10.933], [8.954, 4.063, 15.446], [6.483, -0.04, 11.415], [5.246, 10.099, 10.426], [0.422, 7.996, 5.39], [2.196, 7.821, 12.429], [5.935, 6.357, 11.38], [5.07, 6.459, 10.0], [3.931, 3.467, 7.3], [6.352, 2.299, 7.4], [4.395, 0.877, 6.489], [0.125, 0.099, 5.332], [2.744, 9.601, 5.539], [1.417, 5.76, 11.119], [10.641, -0.152, 13.715], [9.46, 7.758, 6.12], [7.873, 9.888, 10.792], [7.792, 2.586, 6.746], [8.871, 6.288, 5.899], [5.73, 5.76, 14.158], [6.717, 1.557, 11.605], [0.6, 4.844, 13.624], [8.246, 1.367, 5.756], [5.209, 9.993, 14.152], [8.867, 2.793, 7.957], [0.984, 1.168, 13.21], [2.251, 5.004, 8.831], [7.91, 5.144, 8.281], [2.732, 6.543, 11.628], [3.472, 9.816, 8.312], [10.322, 9.294, 9.819], [2.702, 2.9, 17.202], [4.636, 9.609, 18.737], [2.096, 8.936, 24.728], [10.47, 9.487, 17.011], [8.92, 3.804, 19.16], [7.567, 9.257, 17.452], [8.459, 5.962, 13.372], [7.338, 5.438, 24.731], [6.31, 8.795, 20.982], [1.227, 3.748, 15.981], [2.41, 7.186, 22.911], [10.154, 8.941, 24.678], [10.15, 5.446, 24.686], [1.469, 0.039, 18.976], [2.494, 9.07, 17.258], [6.191, 0.189, 24.3], [4.941, 3.696, 22.718], [8.783, 5.442, 23.209], [6.565, 7.392, 18.9], [5.183, 7.099, 20.582], [4.94, 0.189, 22.713], [7.666, 3.691, 22.915], [8.01, 1.939, 19.222], [7.665, 0.19, 22.915], [3.756, 5.427, 21.045], [4.896, 5.448, 24.676], [6.341, 2.931, 19.447], [8.957, 1.988, 21.018], [6.195, 3.69, 24.303], [5.096, 0.014, 20.62], [7.665, 7.19, 22.918], [4.878, 3.671, 20.467], [2.414, 0.189, 22.911], [10.193, 0.19, 22.725], [10.152, 1.94, 24.68], [7.339, 8.94, 24.731], [2.411, 3.692, 22.906], [3.528, 8.938, 23.195], [4.898, 8.941, 24.668], [10.612, 0.23, 20.612], [2.625, 8.818, 19.337], [0.948, 0.188, 24.306], [10.192, 3.692, 22.726], [6.19, 7.189, 24.304], [3.767, 8.961, 21.062], [0.949, 3.689, 24.307], [9.086, 8.954, 21.144], [0.946, 7.187, 24.309], [3.755, 7.067, 19.132], [2.095, 5.435, 24.729], [1.144, 8.98, 20.92], [2.095, 1.942, 24.722], [9.227, 7.653, 18.992], [4.154, 1.824, 20.989], [8.724, 0.236, 16.58], [3.531, 5.44, 23.198], [8.781, 8.94, 23.207], [4.898, 1.941, 24.667], [10.476, 3.624, 20.602], [7.339, 1.94, 24.727], [6.796, 0.402, 19.738], [1.035, 3.676, 18.634], [8.783, 1.94, 23.206], [10.391, 7.281, 20.685], [3.53, 1.941, 23.193], [3.594, 3.872, 18.862], [1.01, 1.991, 20.83], [10.193, 7.187, 22.725], [8.946, 5.702, 20.926], [2.392, 5.51, 19.206], [7.797, 9.082, 19.574], [4.94, 7.188, 22.715], [5.186, 1.082, 14.488], [5.981, 3.419, 15.349], [10.044, 3.826, 17.199], [9.477, 0.245, 14.772], [9.321, 4.554, 13.769], [5.075, 6.859, 16.531], [10.53, 7.348, 17.339], [9.33, 5.666, 17.627], [10.508, 6.798, 15.459], [6.607, 4.964, 17.338], [1.285, 1.464, 11.309], [1.747, 5.959, 17.296], [2.836, 7.128, 14.8], [5.456, 5.162, 15.937], [6.238, 5.364, 20.378], [5.642, 8.607, 17.274], [9.195, 0.129, 19.097], [1.022, 5.412, 20.691], [7.8, 5.604, 19.063], [1.67, 1.214, 16.709], [1.188, 7.372, 19.075], [6.951, 1.221, 16.516], [9.286, 1.994, 17.414], [1.658, 5.652, 15.304], [4.39, 1.969, 16.84], [1.196, 9.301, 14.367]]}, "run_times": ["melt and quench of 2 cells with the learned potential PET-MAD, 64 runs (170 atoms): 2,104 to 5,144 s each on 4 vCPUs (AMD EPYC, Intel Xeon).", "r²SCAN relaxation, 128 runs (170 atoms): 124 to 938 s each on 16 vCPUs (AMD EPYC, Intel Xeon).", "HSE06 single point, 3 runs (170 atoms): 432 to 1,078 s each on 16 vCPUs (AMD EPYC, Intel Xeon)."]}